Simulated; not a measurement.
{"formula": "CaFe3O(PO4)3", "space_group": "P2_1/m", "property": "surface energy and band edges", "of": {"face": "(1 0 -1)", "terminations": ["half a plane of O, with P at 1.50 Å beneath it as cut", "3 O, with Fe at 0.11 Å, half a plane of O at 0.78 Å and OP at 0.90 Å beneath it as cut"]}, "method": {"name": "r²SCAN+U (U = 2.5 eV on Fe) on a slab", "program": "dft"}, "notes": ["The cut isn't flat, but goes round some atoms.", "The cut breaks 8.2 Fe–O (1.91 to 2.20 Å) and 2.7 Ca–O (2.46 Å) bonds per nm², for the two new faces together.", "The slab's two sides differ, so its energy and stress are their means, and any pair of numbers is in the order of the terminations.", "With a U, the d or f electrons at a face may have several states, and no other was sought.", "The slab is bare and stoichiometric. A learned potential (PET-OMat) chose its cut.", "The remaining notes are on the crystal's structure and ground state.", "In our tests on oxides, the gap in r²SCAN with a U missed measured ones by 0.5 eV on average, and was about as often too wide as too narrow.", "r²SCAN+U can choose the wrong magnetic order, or give one to a crystal that really has none."], "caution": "Some of these results are doubtful; see the notes after them.", "structure": {"cell": {"a": 7.563, "b": 6.343, "c": 10.166, "beta": 99.98}, "sites": [["Ca", "2e", 0.3407, 0.25, 0.8043], ["Fe", "2a", 0, 0, 0], ["Fe", "2e", 0.3504, 0.25, 0.2016], ["Fe", "2e", 0.7862, 0.25, 0.436], ["P", "2e", 0.217, 0.25, 0.4895], ["P", "2e", 0.6824, 0.25, 0.1124], ["P", "2e", 0.7359, 0.25, 0.7613], ["O", "2e", 0.0257, 0.25, 0.4085], ["O", "2e", 0.1236, 0.25, 0.093], ["O", "2e", 0.3502, 0.25, 0.3938], ["O", "2e", 0.4928, 0.25, 0.0306], ["O", "2e", 0.6387, 0.25, 0.2562], ["O", "2e", 0.7874, 0.25, 0.6238], ["O", "2e", 0.9132, 0.25, 0.8669], ["O", "4f", 0.211, 0.549, 0.9055], ["O", "4f", 0.2479, 0.0606, 0.5865], ["O", "4f", 0.3797, 0.5616, 0.213]], "relaxed_in": "r²SCAN+U (U = 2.5 eV on Fe)", "starting_structure": "a measured one from the Crystallography Open Database", "slab": {"atoms": 120, "thickness_A": 19.6, "surface_cell": {"a": 6.34, "b": 11.57, "gamma": 90.0}}}, "values": {"mean_surface_energy_J_per_m2": null, "ionisation_energy_eV": null, "electron_affinity_eV": null}, "ground_state": {"method": "r²SCAN+U", "program": "dft", "energy_above_hull_meV_per_atom": 0, "magnetic_order": "ferrimagnetic", "kind_of_order_is_decided_in_this_method": false}, "notes_on_the_results": {"notes": ["As cut, the slab has an electric field inside, from a polar cut or from charge that passes between its sides, and it wasn't relaxed. Another termination of this face needn't have one. Such a field tilts a slab's levels, and makes its energy depend on its thickness. So its figures are unreliable, and none is given as a value.", "The remaining notes are on the crystal's structure and ground state.", "The magnetic order is undecided, since the lowest states are too close to rank with confidence."], "on_the_method": {"known_error": "None applies, since it gives no value."}}, "run_times": {"this_property": ["The learned potential PET-OMat, first guess at the structure, which DFT may not use (40 atoms): 11 s on 4 vCPUs (Intel Xeon).", "The learned potential PET-OMat, screening and relaxations of candidate slabs, 5 runs: from 1.9 min (at most 96 atoms, 1 face) to 11 min (at most 200 atoms, 6 faces) on 16 vCPUs, summing to 30 min.", "r²SCAN+U relaxation in a fixed cell, 3 runs (spin-polarised, cell with vacuum): from 74 s (80 atoms, 6 k-points, 8 steps) to 3.9 min (120 atoms, 9 k-points, 7 steps) on 16 vCPUs (AMD EPYC), summing to 7.0 min.", "r²SCAN+U single point, 15 runs (spin-polarised): from 18 s (40 atoms, 24 k-points) to 78 min (120 atoms, 48 k-points, cell with vacuum) on 16 vCPUs (AMD EPYC), summing to 2.1 h.", "r²SCAN+U single point with band energies, 2 runs (spin-polarised): 13 s (40 atoms, 18 k-points, bands at 1 k-point) and 5.3 min (120 atoms, 12 k-points, bands at 16 k-points, cell with vacuum) on 16 vCPUs (AMD EPYC).", "HSE06 single point with band energies (40 atoms, 18 k-points, bands at 4 k-points, spin-polarised): 1.9 min on 16 vCPUs (AMD EPYC).", "HSE06 single point (80 atoms, 4 k-points, spin-polarised, cell with vacuum): 2.7 min on 16 vCPUs (AMD EPYC).", "Together these used 46 vCPU-hours.", "These runs were for 4 cuts of its faces together."]}}